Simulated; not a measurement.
{"material": "amorphous Ga₀.₈Tm₀.₂O₁.₅ on GaN", "family": "amorphous insulators on GaN and silicon carbide", "design": {"channel": "GaN", "host": "Ga", "guest": "Tm", "share": 0.2, "nitrogen": 0}, "what": "one periodic stack of amorphous Ga₀.₈Tm₀.₂O₁.₅ and GaN(0001), with two interfaces", "formula": "Ga160Tm10H18N120O84", "method": "Quenched from the melt with the learned potential PET-MAD, and partly relaxed in r²SCAN (our DFT code) with the channel's inner planes held. The barriers use this stack's line-up, HSE06 edges for the channel, and dielectric-dependent PBE0 edges for the vibrating glass. The channel is two mirrored halves, whose backs are capped with hydrogen and face each other across a gap.", "check_against_measurements": {"summary": "Barriers for holes were compared with 18 photoemission values from three groups, mostly of simple oxides on GaN. A change of insulator within one group's values was 0.63 eV off, against 1.03 eV for predicting no change, but among the metal oxides alone it was hardly better than predicting no change. Barriers for electrons failed the same check (1.6 eV off, no better than no change), and oxynitrides, the interface's own dipole and the other properties are unchecked.", "properties": {"barrier for holes": {"bar": "missed, with an error in a change of 0.63 eV, where 0.5 was allowed and predicting no change gives 1.03", "least_change_taken_as_resolved": "0.65 eV"}}, "failed": {"barrier for electrons": "an error in a change of 1.63 eV, against a bar of 0.50 and 1.60 for predicting no change"}}, "known_limit": "Against 12 measured cases on GaN and SiC, ten of this method's conduction edges were within about 0.8 eV, as often high as low. MgO's was about 3 eV too low, and that of an oxide of Al and Ti 1.5 eV too high. So a change in the barrier for electrons between insulators was no better than predicting none. Where our DFT code holds a lanthanide's 4f shell in the core, it uses pslibrary's PAW files with an added f projector. That projector was set by agreement with VASP, so a repeat in VASP isn't wholly independent.", "caveats": ["The learned potential treated Tm as Lu. DFT has Tm with its 4f shell in the core, so the edges leave out any 4f levels.", "By our own rule, a cell is partly crystallised if its cations' strongest Bragg peak is over half a perfect crystal's. Glassy ones have 0.15 to 0.4 of it, and some lie between.", "The hybrid's gaps of these glasses can miss those of real films by about 2 eV either way. Silica's is 9.9 eV against a measured 8.9 (Afanas'ev and Stesmans, 2000), and MgO's barriers on GaN are 2.3 eV for holes and 0.1 for electrons, against a measured 1.2 and 2.8 (Supardan and colleagues, 2019)."], "against_photoemission": "This very pair wasn't compared. In the check's Ga₂O₃ on GaN, the insulator's conduction edge over the channel's valence edge is 0.38 eV below one group's measured value, and the barrier for holes is within 0.1 eV of one group's measured value. This design may miss by another amount.", "quench_ps": 13.8, "partly_crystallised": false, "strongest_bragg_peak_of_the_cations": 0.303, "barriers_ev": {"electrons": 0.745, "holes": 1.001}, "r2scan_gap_at_one_k_point_ev": 2.395, "largest_force_left_ev_angstrom": 0.109, "structure_from_learned_potential": {"lattice_angstrom": [[9.567, 5.524, 0.0], [-9.567, 5.524, 0.0], [0.0, 0.0, 46.433]], "sites_fractional": [["Ga", 0.0053, 0.5027, 0.6039], ["Ga", 0.1726, 0.8369, 0.6024], ["Ga", 0.0048, 0.9996, 0.6028], ["Ga", 0.1715, 0.3374, 0.6038], ["Ga", 0.3349, 0.6691, 0.6062], ["Ga", 0.3376, 0.1707, 0.6027], ["Ga", 0.5052, 0.5038, 0.6039], ["Ga", 0.6724, 0.8376, 0.6027], ["Ga", 0.5017, 0.002, 0.604], ["Ga", 0.6719, 0.332, 0.6055], ["Ga", 0.8416, 0.6668, 0.6041], ["Ga", 0.8447, 0.1709, 0.6049], ["N", 0.1713, 0.6686, 0.5903], ["N", 0.3391, 0.0051, 0.5895], ["N", 0.1703, 0.1696, 0.5901], ["N", 0.3386, 0.5056, 0.5908], ["N", 0.5016, 0.8341, 0.5912], ["N", 0.5074, 0.3369, 0.5908], ["N", 0.6736, 0.6696, 0.5913], ["N", 0.8384, 0.0029, 0.5897], ["N", 0.6728, 0.1658, 0.5916], ["N", 0.8354, 0.4974, 0.5904], ["N", 0.0042, 0.8331, 0.5892], ["N", 0.0057, 0.337, 0.5901], ["Ga", 0.1674, 0.6665, 0.5484], ["Ga", 0.3341, 0.0007, 0.5478], ["Ga", 0.1669, 0.1671, 0.5481], ["Ga", 0.3339, 0.5012, 0.5486], ["Ga", 0.4994, 0.833, 0.5487], ["Ga", 0.5016, 0.3339, 0.5485], ["Ga", 0.6679, 0.6669, 0.5485], ["Ga", 0.8341, 0.0009, 0.548], ["Ga", 0.6678, 0.1667, 0.5489], ["Ga", 0.8334, 0.4993, 0.5485], ["Ga", 0.0002, 0.833, 0.5478], ["Ga", 0.0005, 0.3336, 0.5483], ["N", 0.0, 0.5, 0.5345], ["N", 0.1667, 0.8333, 0.5345], ["N", 0.0, 0.0, 0.5345], ["N", 0.1667, 0.3333, 0.5345], ["N", 0.3333, 0.6667, 0.5345], ["N", 0.3333, 0.1667, 0.5345], ["N", 0.5, 0.5, 0.5345], ["N", 0.6667, 0.8333, 0.5345], ["N", 0.5, 0.0, 0.5345], ["N", 0.6667, 0.3333, 0.5345], ["N", 0.8333, 0.6667, 0.5345], ["N", 0.8333, 0.1667, 0.5345], ["Ga", 0.0, 0.5, 0.4924], ["Ga", 0.1667, 0.8333, 0.4924], ["Ga", 0.0, 0.0, 0.4924], ["Ga", 0.1667, 0.3333, 0.4924], ["Ga", 0.3333, 0.6667, 0.4924], ["Ga", 0.3333, 0.1667, 0.4924], ["Ga", 0.5, 0.5, 0.4924], ["Ga", 0.6667, 0.8333, 0.4924], ["Ga", 0.5, 0.0, 0.4924], ["Ga", 0.6667, 0.3333, 0.4924], ["Ga", 0.8333, 0.6667, 0.4924], ["Ga", 0.8333, 0.1667, 0.4924], ["N", 0.1667, 0.6667, 0.4786], ["N", 0.3333, 1.0, 0.4786], ["N", 0.1667, 0.1667, 0.4786], ["N", 0.3333, 0.5, 0.4786], ["N", 0.5, 0.8333, 0.4786], ["N", 0.5, 0.3333, 0.4786], ["N", 0.6667, 0.6667, 0.4786], ["N", 0.8333, 1.0, 0.4786], ["N", 0.6667, 0.1667, 0.4786], ["N", 0.8333, 0.5, 0.4786], ["N", 0.0, 0.8333, 0.4786], ["N", 1.0, 0.3333, 0.4786], ["Ga", 0.1667, 0.6667, 0.4365], ["Ga", 0.3333, 1.0, 0.4365], ["Ga", 0.1667, 0.1667, 0.4365], ["Ga", 0.3333, 0.5, 0.4365], ["Ga", 0.5, 0.8333, 0.4365], ["Ga", 0.5, 0.3333, 0.4365], ["Ga", 0.6667, 0.6667, 0.4365], ["Ga", 0.8333, 1.0, 0.4365], ["Ga", 0.6667, 0.1667, 0.4365], ["Ga", 0.8333, 0.5, 0.4365], ["Ga", 0.0, 0.8333, 0.4365], ["Ga", 1.0, 0.3333, 0.4365], ["N", 0.0, 0.5, 0.4227], ["N", 0.1667, 0.8333, 0.4227], ["N", 0.0, 0.0, 0.4227], ["N", 0.1667, 0.3333, 0.4227], ["N", 0.3333, 0.6667, 0.4227], ["N", 0.3333, 0.1667, 0.4227], ["N", 0.5, 0.5, 0.4227], ["N", 0.6667, 0.8333, 0.4227], ["N", 0.5, 0.0, 0.4227], ["N", 0.6667, 0.3333, 0.4227], ["N", 0.8333, 0.6667, 0.4227], ["N", 0.8333, 0.1667, 0.4227], ["Ga", 0.0, 0.5, 0.3805], ["Ga", 0.1667, 0.8333, 0.3805], ["Ga", 0.0, 0.0, 0.3805], ["Ga", 0.1667, 0.3333, 0.3805], ["Ga", 0.3333, 0.6667, 0.3805], ["Ga", 0.3333, 0.1667, 0.3805], ["Ga", 0.5, 0.5, 0.3805], ["Ga", 0.6667, 0.8333, 0.3805], ["Ga", 0.5, 0.0, 0.3805], ["Ga", 0.6667, 0.3333, 0.3805], ["Ga", 0.8333, 0.6667, 0.3805], ["Ga", 0.8333, 0.1667, 0.3805], ["N", 0.1667, 0.6667, 0.3667], ["N", 0.3333, 1.0, 0.3667], ["N", 0.1667, 0.1667, 0.3667], ["N", 0.3333, 0.5, 0.3667], ["N", 0.5, 0.8333, 0.3667], ["N", 0.5, 0.3333, 0.3667], ["N", 0.6667, 0.6667, 0.3667], ["N", 0.8333, 1.0, 0.3667], ["N", 0.6667, 0.1667, 0.3667], ["N", 0.8333, 0.5, 0.3667], ["N", 0.0, 0.8333, 0.3667], ["N", 1.0, 0.3333, 0.3667], ["H", 0.3333, 1.0, 0.3448], ["H", 0.1667, 0.1667, 0.3448], ["H", 0.3333, 0.5, 0.3448], ["H", 0.5, 0.8333, 0.3448], ["H", 0.6667, 0.6667, 0.3448], ["H", 0.6667, 0.1667, 0.3448], ["H", 0.8333, 0.5, 0.3448], ["H", 0.0, 0.8333, 0.3448], ["H", 1.0, 0.3333, 0.3448], ["Ga", 0.007, 0.509, 0.9979], ["Ga", 0.1713, 0.8381, 0.0004], ["Ga", 0.0029, 0.9989, 0.0003], ["Ga", 0.1659, 0.3389, 0.9993], ["Ga", 0.3352, 0.6681, 0.001], ["Ga", 0.3351, 0.1682, 0.0067], ["Ga", 0.4965, 0.4977, 0.9982], ["Ga", 0.6695, 0.833, 0.0014], ["Ga", 0.5069, 0.005, 0.0006], ["Ga", 0.6718, 0.3318, 0.9976], ["Ga", 0.8334, 0.6658, 0.0004], ["Ga", 0.8367, 0.1698, 0.0008], ["N", 0.1719, 0.673, 0.0139], ["N", 0.337, 0.0024, 0.0145], ["N", 0.1677, 0.169, 0.0135], ["N", 0.3345, 0.5011, 0.0142], ["N", 0.5026, 0.836, 0.0139], ["N", 0.5041, 0.3352, 0.0123], ["N", 0.6642, 0.6619, 0.0137], ["N", 0.8375, 0.0006, 0.0141], ["N", 0.6701, 0.1696, 0.0147], ["N", 0.8353, 0.4992, 0.013], ["N", 0.0031, 0.8336, 0.0142], ["N", 0.0011, 0.3398, 0.0135], ["Ga", 0.1668, 0.6667, 0.0559], ["Ga", 0.3337, 0.9986, 0.0569], ["Ga", 0.1651, 0.1671, 0.0564], ["Ga", 0.3337, 0.5001, 0.0558], ["Ga", 0.5003, 0.8336, 0.056], ["Ga", 0.5032, 0.336, 0.0559], ["Ga", 0.6664, 0.6657, 0.0557], ["Ga", 0.8337, 0.0002, 0.0561], ["Ga", 0.6675, 0.1677, 0.056], ["Ga", 0.8341, 0.4995, 0.0551], ["Ga", 0.0002, 0.833, 0.056], ["Ga", 1.0, 0.3348, 0.0555], ["N", 0.0, 0.5, 0.0697], ["N", 0.1667, 0.8333, 0.0697], ["N", 0.0, 0.0, 0.0697], ["N", 0.1667, 0.3333, 0.0697], ["N", 0.3333, 0.6667, 0.0697], ["N", 0.3333, 0.1667, 0.0697], ["N", 0.5, 0.5, 0.0697], ["N", 0.6667, 0.8333, 0.0697], ["N", 0.5, 0.0, 0.0697], ["N", 0.6667, 0.3333, 0.0697], ["N", 0.8333, 0.6667, 0.0697], ["N", 0.8333, 0.1667, 0.0697], ["Ga", 0.0, 0.5, 0.1119], ["Ga", 0.1667, 0.8333, 0.1119], ["Ga", 0.0, 0.0, 0.1119], ["Ga", 0.1667, 0.3333, 0.1119], ["Ga", 0.3333, 0.6667, 0.1119], ["Ga", 0.3333, 0.1667, 0.1119], ["Ga", 0.5, 0.5, 0.1119], ["Ga", 0.6667, 0.8333, 0.1119], ["Ga", 0.5, 0.0, 0.1119], ["Ga", 0.6667, 0.3333, 0.1119], ["Ga", 0.8333, 0.6667, 0.1119], ["Ga", 0.8333, 0.1667, 0.1119], ["N", 0.1667, 0.6667, 0.1257], ["N", 0.3333, 1.0, 0.1257], ["N", 0.1667, 0.1667, 0.1257], ["N", 0.3333, 0.5, 0.1257], ["N", 0.5, 0.8333, 0.1257], ["N", 0.5, 0.3333, 0.1257], ["N", 0.6667, 0.6667, 0.1257], ["N", 0.8333, 1.0, 0.1257], ["N", 0.6667, 0.1667, 0.1257], ["N", 0.8333, 0.5, 0.1257], ["N", 0.0, 0.8333, 0.1257], ["N", 1.0, 0.3333, 0.1257], ["Ga", 0.1667, 0.6667, 0.1678], ["Ga", 0.3333, 1.0, 0.1678], ["Ga", 0.1667, 0.1667, 0.1678], ["Ga", 0.3333, 0.5, 0.1678], ["Ga", 0.5, 0.8333, 0.1678], ["Ga", 0.5, 0.3333, 0.1678], ["Ga", 0.6667, 0.6667, 0.1678], ["Ga", 0.8333, 1.0, 0.1678], ["Ga", 0.6667, 0.1667, 0.1678], ["Ga", 0.8333, 0.5, 0.1678], ["Ga", 0.0, 0.8333, 0.1678], ["Ga", 1.0, 0.3333, 0.1678], ["N", 0.0, 0.5, 0.1816], ["N", 0.1667, 0.8333, 0.1816], ["N", 0.0, 0.0, 0.1816], ["N", 0.1667, 0.3333, 0.1816], ["N", 0.3333, 0.6667, 0.1816], ["N", 0.3333, 0.1667, 0.1816], ["N", 0.5, 0.5, 0.1816], ["N", 0.6667, 0.8333, 0.1816], ["N", 0.5, 0.0, 0.1816], ["N", 0.6667, 0.3333, 0.1816], ["N", 0.8333, 0.6667, 0.1816], ["N", 0.8333, 0.1667, 0.1816], ["Ga", 0.0, 0.5, 0.2237], ["Ga", 0.1667, 0.8333, 0.2237], ["Ga", 0.0, 0.0, 0.2237], ["Ga", 0.1667, 0.3333, 0.2237], ["Ga", 0.3333, 0.6667, 0.2237], ["Ga", 0.3333, 0.1667, 0.2237], ["Ga", 0.5, 0.5, 0.2237], ["Ga", 0.6667, 0.8333, 0.2237], ["Ga", 0.5, 0.0, 0.2237], ["Ga", 0.6667, 0.3333, 0.2237], ["Ga", 0.8333, 0.6667, 0.2237], ["Ga", 0.8333, 0.1667, 0.2237], ["N", 0.1667, 0.6667, 0.2375], ["N", 0.3333, 1.0, 0.2375], ["N", 0.1667, 0.1667, 0.2375], ["N", 0.3333, 0.5, 0.2375], ["N", 0.5, 0.8333, 0.2375], ["N", 0.5, 0.3333, 0.2375], ["N", 0.6667, 0.6667, 0.2375], ["N", 0.8333, 1.0, 0.2375], ["N", 0.6667, 0.1667, 0.2375], ["N", 0.8333, 0.5, 0.2375], ["N", 0.0, 0.8333, 0.2375], ["N", 1.0, 0.3333, 0.2375], ["H", 0.3333, 1.0, 0.2595], ["H", 0.1667, 0.1667, 0.2595], ["H", 0.3333, 0.5, 0.2595], ["H", 0.5, 0.8333, 0.2595], ["H", 0.6667, 0.6667, 0.2595], ["H", 0.6667, 0.1667, 0.2595], ["H", 0.8333, 0.5, 0.2595], ["H", 0.0, 0.8333, 0.2595], ["H", 1.0, 0.3333, 0.2595], ["Ga", 0.8001, 0.5842, 0.7764], ["O", 0.1752, 0.9609, 0.6884], ["O", 0.525, 0.1231, 0.9092], ["O", 0.819, 0.1454, 0.9622], ["Ga", 0.6389, 0.7348, 0.7613], ["Ga", 0.0069, 0.8289, 0.9455], ["Ga", 0.8882, 0.7493, 0.8801], ["O", 0.4726, 0.1326, 0.6921], ["O", 0.5799, 0.0754, 0.7441], ["Ga", 0.8574, 0.4976, 0.6646], ["O", 0.9855, 0.9704, 0.6417], ["O", 0.0278, 0.6579, 0.6872], ["O", 0.4897, 0.49, 0.6436], ["O", 0.3362, 0.6936, 0.6467], ["O", 0.1439, 0.3204, 0.7658], ["Tm", 0.6855, 0.4473, 0.8506], ["O", 0.3764, 0.4291, 0.8914], ["Ga", 0.3499, 0.3109, 0.8599], ["Ga", 0.8422, 0.9872, 0.6602], ["Ga", 0.5071, 0.8794, 0.903], ["O", 0.4433, 0.6596, 0.8501], ["O", 0.3423, 0.0196, 0.8481], ["O", 0.9793, 0.8897, 0.8506], ["O", 0.1115, 0.0853, 0.738], ["O", 0.5286, 0.8124, 0.7475], ["O", 0.739, 0.451, 0.8052], ["O", 0.901, 0.2763, 0.8053], ["O", 0.1881, 0.8734, 0.9598], ["O", 0.7839, 0.3524, 0.696], ["Ga", 0.5205, 0.1082, 0.8671], ["O", 0.8502, 0.6745, 0.9613], ["O", 0.5138, 0.7133, 0.9091], ["O", 0.8728, 0.6562, 0.6431], ["O", 0.8002, 0.4409, 0.7495], ["Tm", 0.8297, 0.9856, 0.9373], ["O", 0.5388, 0.1186, 0.796], ["O", 0.288, 0.5647, 0.8012], ["O", 0.6651, 0.5835, 0.7491], ["O", 0.921, 0.0971, 0.6939], ["O", 0.4849, 0.2674, 0.8713], ["Ga", 0.4144, 0.0692, 0.7318], ["O", 0.8971, 0.9129, 0.901], ["O", 0.6938, 0.2389, 0.8513], ["O", 0.1756, 0.1528, 0.8593], ["O", 0.6074, 0.7098, 0.7997], ["Ga", 0.3315, 0.3228, 0.6622], ["O", 0.4848, 0.001, 0.645], ["O", 0.6602, 0.4636, 0.9067], ["O", 0.1201, 0.5427, 0.9056], ["O", 0.5046, 0.9259, 0.8651], ["Ga", 0.52, 0.2908, 0.9129], ["O", 0.1561, 0.3397, 0.9611], ["O", 0.346, 0.5292, 0.7389], ["O", 0.7283, 0.9952, 0.7827], ["Ga", 0.3623, 0.0047, 0.9379], ["O", 0.2842, 0.7338, 0.7015], ["O", 0.8952, 0.5792, 0.8673], ["O", 0.9997, 0.3775, 0.8634], ["O", 0.8805, 0.1675, 0.6444], ["O", 0.6998, 0.6584, 0.8646], ["Ga", 0.9871, 0.065, 0.8758], ["O", 0.4338, 0.2412, 0.7429], ["Tm", 0.7344, 0.2759, 0.7821], ["Tm", 0.0566, 0.9255, 0.7684], ["O", 0.7239, 0.5828, 0.6923], ["Ga", 0.6886, 0.1668, 0.9387], ["Ga", 0.0211, 0.8172, 0.6631], ["Ga", 0.0659, 0.04, 0.7006], ["O", 0.6837, 0.3279, 0.9581], ["Ga", 0.1618, 0.6065, 0.6712], ["O", 0.4022, 0.8526, 0.8043], ["O", 0.6467, 0.0125, 0.6858], ["O", 0.9092, 0.8598, 0.6885], ["Ga", 0.1641, 0.9937, 0.8414], ["Tm", 0.2565, 0.3069, 0.9295], ["O", 0.4628, 0.4296, 0.8317], ["Ga", 0.0587, 0.5715, 0.8674], ["Tm", 0.7433, 0.0256, 0.7285], ["O", 0.876, 0.7602, 0.792], ["O", 0.4467, 0.4089, 0.6961], ["O", 0.8335, 0.3164, 0.9162], ["Tm", 0.8116, 0.8914, 0.8163], ["O", 0.877, 0.236, 0.7467], ["O", 0.2588, 0.9092, 0.7448], ["O", 0.0954, 0.563, 0.7458], ["Ga", 0.5661, 0.5803, 0.6778], ["Ga", 0.5026, 0.6643, 0.9472], ["O", 0.0698, 0.426, 0.6938], ["O", 0.343, 0.6698, 0.9605], ["Ga", 0.2103, 0.5099, 0.7665], ["Ga", 0.828, 0.7316, 0.7184], ["Ga", 0.6431, 0.1743, 0.6729], ["O", 0.7887, 0.8564, 0.7383], ["O", 0.5302, 0.719, 0.6897], ["Ga", 0.3682, 0.0008, 0.809], ["O", 0.9733, 0.738, 0.7396], ["Ga", 0.1999, 0.6655, 0.9371], ["Ga", 0.5476, 0.9542, 0.7778], ["O", 0.6628, 0.8144, 0.9617], ["O", 0.9881, 0.7339, 0.9121], ["Ga", 0.9987, 0.3443, 0.9033], ["O", 0.6753, 0.0114, 0.9164], ["O", 0.1856, 0.8585, 0.6416], ["O", 0.0129, 0.5012, 0.6437], ["O", 0.4678, 0.4907, 0.958], ["Ga", 0.9707, 0.1948, 0.7798], ["O", 0.6985, 0.3273, 0.6455], ["O", 0.1881, 0.3482, 0.6434], ["O", 0.1915, 0.7168, 0.8489], ["Ga", 0.8546, 0.2302, 0.8436], ["Ga", 0.4061, 0.6911, 0.7198], ["Ga", 0.5146, 0.8495, 0.6629], ["O", 0.6716, 0.857, 0.643], ["Ga", 0.3711, 0.7746, 0.8417], ["Ga", 0.4417, 0.5706, 0.8155], ["O", 0.3311, 0.8396, 0.9183], ["Ga", 0.1361, 0.7387, 0.7251], ["O", 0.349, 0.1757, 0.9343], ["O", 0.8606, 0.068, 0.8503], ["Tm", 0.8431, 0.5105, 0.9307], ["Ga", 0.9396, 0.4071, 0.7259], ["Tm", 0.6206, 0.3941, 0.7205], ["O", 0.5097, 0.0387, 0.962], ["Tm", 0.2778, 0.3017, 0.7331], ["Ga", 0.3267, 0.0223, 0.6632], ["O", 0.3431, 0.1785, 0.643], ["O", 0.037, 0.5638, 0.9594], ["O", 0.045, 0.2049, 0.9067], ["O", 0.2013, 0.988, 0.8028], ["O", 0.1838, 0.2324, 0.6895], ["O", 0.9828, 0.0461, 0.793], ["Ga", 0.5245, 0.6081, 0.8791], ["O", 0.0039, 0.984, 0.9603], ["Ga", 0.0398, 0.2731, 0.6716]]}, "structure_after_r2scan": {"lattice_angstrom": [[9.567, 5.524, 0.0], [-9.567, 5.524, 0.0], [0.0, 0.0, 46.433]], "sites_fractional": [["Ga", 0.9997, 0.4995, 0.6044], ["Ga", 0.1674, 0.8339, 0.6026], ["Ga", 0.9988, 0.997, 0.604], ["Ga", 0.1661, 0.3343, 0.604], ["Ga", 0.3295, 0.6659, 0.6063], ["Ga", 0.3325, 0.1674, 0.6028], ["Ga", 0.4996, 0.4998, 0.6041], ["Ga", 0.6663, 0.8334, 0.6024], ["Ga", 0.4973, 0.9993, 0.6039], ["Ga", 0.6664, 0.3292, 0.6051], ["Ga", 0.838, 0.6644, 0.6044], ["Ga", 0.8384, 0.1683, 0.6049], ["N", 0.1661, 0.6655, 0.5905], ["N", 0.3344, 0.0021, 0.5896], ["N", 0.165, 0.1664, 0.5903], ["N", 0.3336, 0.5025, 0.5908], ["N", 0.4962, 0.8311, 0.5909], ["N", 0.5021, 0.3338, 0.5906], ["N", 0.6691, 0.6658, 0.5914], ["N", 0.8331, 0.0003, 0.5898], ["N", 0.6679, 0.1633, 0.5913], ["N", 0.8314, 0.4952, 0.5903], ["N", 0.9998, 0.8318, 0.5896], ["N", 0.0008, 0.3341, 0.5903], ["Ga", 0.1668, 0.6661, 0.5485], ["Ga", 0.3336, 0.0004, 0.5479], ["Ga", 0.1661, 0.1666, 0.5484], ["Ga", 0.3332, 0.5008, 0.5487], ["Ga", 0.4986, 0.8327, 0.5486], ["Ga", 0.5009, 0.3336, 0.5485], ["Ga", 0.6674, 0.6662, 0.5487], ["Ga", 0.8338, 0.0007, 0.5482], ["Ga", 0.6672, 0.1664, 0.5488], ["Ga", 0.8331, 0.4992, 0.5485], ["Ga", 0.9997, 0.8331, 0.5481], ["Ga", 0.0, 0.3334, 0.5484], ["N", 0.0, 0.5, 0.5345], ["N", 0.1667, 0.8333, 0.5345], ["N", 0.0, 0.0, 0.5345], ["N", 0.1667, 0.3333, 0.5345], ["N", 0.3333, 0.6667, 0.5345], ["N", 0.3333, 0.1667, 0.5345], ["N", 0.5, 0.5, 0.5345], ["N", 0.6667, 0.8333, 0.5345], ["N", 0.5, 0.0, 0.5345], ["N", 0.6667, 0.3333, 0.5345], ["N", 0.8333, 0.6667, 0.5345], ["N", 0.8333, 0.1667, 0.5345], ["Ga", 0.0, 0.5, 0.4924], ["Ga", 0.1667, 0.8333, 0.4924], ["Ga", 0.0, 0.0, 0.4924], ["Ga", 0.1667, 0.3333, 0.4924], ["Ga", 0.3333, 0.6667, 0.4924], ["Ga", 0.3333, 0.1667, 0.4924], ["Ga", 0.5, 0.5, 0.4924], ["Ga", 0.6667, 0.8333, 0.4924], ["Ga", 0.5, 0.0, 0.4924], ["Ga", 0.6667, 0.3333, 0.4924], ["Ga", 0.8333, 0.6667, 0.4924], ["Ga", 0.8333, 0.1667, 0.4924], ["N", 0.1667, 0.6667, 0.4786], ["N", 0.3333, 1.0, 0.4786], ["N", 0.1667, 0.1667, 0.4786], ["N", 0.3333, 0.5, 0.4786], ["N", 0.5, 0.8333, 0.4786], ["N", 0.5, 0.3333, 0.4786], ["N", 0.6667, 0.6667, 0.4786], ["N", 0.8333, 1.0, 0.4786], ["N", 0.6667, 0.1667, 0.4786], ["N", 0.8333, 0.5, 0.4786], ["N", 0.0, 0.8333, 0.4786], ["N", 1.0, 0.3333, 0.4786], ["Ga", 0.1667, 0.6667, 0.4365], ["Ga", 0.3333, 1.0, 0.4365], ["Ga", 0.1667, 0.1667, 0.4365], ["Ga", 0.3333, 0.5, 0.4365], ["Ga", 0.5, 0.8333, 0.4365], ["Ga", 0.5, 0.3333, 0.4365], ["Ga", 0.6667, 0.6667, 0.4365], ["Ga", 0.8333, 1.0, 0.4365], ["Ga", 0.6667, 0.1667, 0.4365], ["Ga", 0.8333, 0.5, 0.4365], ["Ga", 0.0, 0.8333, 0.4365], ["Ga", 1.0, 0.3333, 0.4365], ["N", 0.0, 0.5, 0.4227], ["N", 0.1667, 0.8333, 0.4227], ["N", 0.0, 0.0, 0.4227], ["N", 0.1667, 0.3333, 0.4227], ["N", 0.3333, 0.6667, 0.4227], ["N", 0.3333, 0.1667, 0.4227], ["N", 0.5, 0.5, 0.4227], ["N", 0.6667, 0.8333, 0.4227], ["N", 0.5, 0.0, 0.4227], ["N", 0.6667, 0.3333, 0.4227], ["N", 0.8333, 0.6667, 0.4227], ["N", 0.8333, 0.1667, 0.4227], ["Ga", 0.0, 0.5, 0.3805], ["Ga", 0.1667, 0.8333, 0.3805], ["Ga", 0.0, 0.0, 0.3805], ["Ga", 0.1667, 0.3333, 0.3805], ["Ga", 0.3333, 0.6667, 0.3805], ["Ga", 0.3333, 0.1667, 0.3805], ["Ga", 0.5, 0.5, 0.3805], ["Ga", 0.6667, 0.8333, 0.3805], ["Ga", 0.5, 0.0, 0.3805], ["Ga", 0.6667, 0.3333, 0.3805], ["Ga", 0.8333, 0.6667, 0.3805], ["Ga", 0.8333, 0.1667, 0.3805], ["N", 0.1667, 0.6667, 0.3667], ["N", 0.3333, 1.0, 0.3667], ["N", 0.1667, 0.1667, 0.3667], ["N", 0.3333, 0.5, 0.3667], ["N", 0.5, 0.8333, 0.3667], ["N", 0.5, 0.3333, 0.3667], ["N", 0.6667, 0.6667, 0.3667], ["N", 0.8333, 1.0, 0.3667], ["N", 0.6667, 0.1667, 0.3667], ["N", 0.8333, 0.5, 0.3667], ["N", 0.0, 0.8333, 0.3667], ["N", 1.0, 0.3333, 0.3667], ["H", 0.3333, 1.0, 0.3448], ["H", 0.1667, 0.1667, 0.3448], ["H", 0.3333, 0.5, 0.3448], ["H", 0.5, 0.8333, 0.3448], ["H", 0.6667, 0.6667, 0.3448], ["H", 0.6667, 0.1667, 0.3448], ["H", 0.8333, 0.5, 0.3448], ["H", 0.0, 0.8333, 0.3448], ["H", 1.0, 0.3333, 0.3448], ["Ga", 0.0044, 0.5077, 0.9978], ["Ga", 0.1684, 0.837, 0.0001], ["Ga", 0.0005, 0.9978, 0.9998], ["Ga", 0.1641, 0.3381, 0.9992], ["Ga", 0.3325, 0.6666, 0.0007], ["Ga", 0.3339, 0.1676, 0.0057], ["Ga", 0.4947, 0.4968, 0.9983], ["Ga", 0.6672, 0.8317, 0.001], ["Ga", 0.504, 0.0039, 0.0004], ["Ga", 0.67, 0.3309, 0.9981], ["Ga", 0.8309, 0.6642, 0.0005], ["Ga", 0.834, 0.1687, 0.0005], ["N", 0.1698, 0.6721, 0.0138], ["N", 0.3345, 0.0013, 0.0144], ["N", 0.1661, 0.1679, 0.0132], ["N", 0.3324, 0.5003, 0.0143], ["N", 0.5004, 0.8349, 0.0136], ["N", 0.5024, 0.3344, 0.0126], ["N", 0.6625, 0.6616, 0.0138], ["N", 0.8355, 0.9996, 0.0138], ["N", 0.6675, 0.1676, 0.0148], ["N", 0.8341, 0.4986, 0.0133], ["N", 0.0008, 0.8328, 0.0141], ["N", 0.9989, 0.3386, 0.0135], ["Ga", 0.1666, 0.6667, 0.0557], ["Ga", 0.3335, 0.9987, 0.0567], ["Ga", 0.165, 0.167, 0.0561], ["Ga", 0.3334, 0.5001, 0.0557], ["Ga", 0.5, 0.8335, 0.0557], ["Ga", 0.5026, 0.3356, 0.0558], ["Ga", 0.6661, 0.6657, 0.0557], ["Ga", 0.8335, 0.0001, 0.0557], ["Ga", 0.6671, 0.1673, 0.056], ["Ga", 0.834, 0.4995, 0.0551], ["Ga", 0.9999, 0.833, 0.0558], ["Ga", 0.9996, 0.3347, 0.0553], ["N", 0.0, 0.5, 0.0697], ["N", 0.1667, 0.8333, 0.0697], ["N", 0.0, 0.0, 0.0697], ["N", 0.1667, 0.3333, 0.0697], ["N", 0.3333, 0.6667, 0.0697], ["N", 0.3333, 0.1667, 0.0697], ["N", 0.5, 0.5, 0.0697], ["N", 0.6667, 0.8333, 0.0697], ["N", 0.5, 0.0, 0.0697], ["N", 0.6667, 0.3333, 0.0697], ["N", 0.8333, 0.6667, 0.0697], ["N", 0.8333, 0.1667, 0.0697], ["Ga", 0.0, 0.5, 0.1119], ["Ga", 0.1667, 0.8333, 0.1119], ["Ga", 0.0, 0.0, 0.1119], ["Ga", 0.1667, 0.3333, 0.1119], ["Ga", 0.3333, 0.6667, 0.1119], ["Ga", 0.3333, 0.1667, 0.1119], ["Ga", 0.5, 0.5, 0.1119], ["Ga", 0.6667, 0.8333, 0.1119], ["Ga", 0.5, 0.0, 0.1119], ["Ga", 0.6667, 0.3333, 0.1119], ["Ga", 0.8333, 0.6667, 0.1119], ["Ga", 0.8333, 0.1667, 0.1119], ["N", 0.1667, 0.6667, 0.1257], ["N", 0.3333, 1.0, 0.1257], ["N", 0.1667, 0.1667, 0.1257], ["N", 0.3333, 0.5, 0.1257], ["N", 0.5, 0.8333, 0.1257], ["N", 0.5, 0.3333, 0.1257], ["N", 0.6667, 0.6667, 0.1257], ["N", 0.8333, 1.0, 0.1257], ["N", 0.6667, 0.1667, 0.1257], ["N", 0.8333, 0.5, 0.1257], ["N", 0.0, 0.8333, 0.1257], ["N", 1.0, 0.3333, 0.1257], ["Ga", 0.1667, 0.6667, 0.1678], ["Ga", 0.3333, 1.0, 0.1678], ["Ga", 0.1667, 0.1667, 0.1678], ["Ga", 0.3333, 0.5, 0.1678], ["Ga", 0.5, 0.8333, 0.1678], ["Ga", 0.5, 0.3333, 0.1678], ["Ga", 0.6667, 0.6667, 0.1678], ["Ga", 0.8333, 1.0, 0.1678], ["Ga", 0.6667, 0.1667, 0.1678], ["Ga", 0.8333, 0.5, 0.1678], ["Ga", 0.0, 0.8333, 0.1678], ["Ga", 1.0, 0.3333, 0.1678], ["N", 0.0, 0.5, 0.1816], ["N", 0.1667, 0.8333, 0.1816], ["N", 0.0, 0.0, 0.1816], ["N", 0.1667, 0.3333, 0.1816], ["N", 0.3333, 0.6667, 0.1816], ["N", 0.3333, 0.1667, 0.1816], ["N", 0.5, 0.5, 0.1816], ["N", 0.6667, 0.8333, 0.1816], ["N", 0.5, 0.0, 0.1816], ["N", 0.6667, 0.3333, 0.1816], ["N", 0.8333, 0.6667, 0.1816], ["N", 0.8333, 0.1667, 0.1816], ["Ga", 0.0, 0.5, 0.2237], ["Ga", 0.1667, 0.8333, 0.2237], ["Ga", 0.0, 0.0, 0.2237], ["Ga", 0.1667, 0.3333, 0.2237], ["Ga", 0.3333, 0.6667, 0.2237], ["Ga", 0.3333, 0.1667, 0.2237], ["Ga", 0.5, 0.5, 0.2237], ["Ga", 0.6667, 0.8333, 0.2237], ["Ga", 0.5, 0.0, 0.2237], ["Ga", 0.6667, 0.3333, 0.2237], ["Ga", 0.8333, 0.6667, 0.2237], ["Ga", 0.8333, 0.1667, 0.2237], ["N", 0.1667, 0.6667, 0.2375], ["N", 0.3333, 1.0, 0.2375], ["N", 0.1667, 0.1667, 0.2375], ["N", 0.3333, 0.5, 0.2375], ["N", 0.5, 0.8333, 0.2375], ["N", 0.5, 0.3333, 0.2375], ["N", 0.6667, 0.6667, 0.2375], ["N", 0.8333, 1.0, 0.2375], ["N", 0.6667, 0.1667, 0.2375], ["N", 0.8333, 0.5, 0.2375], ["N", 0.0, 0.8333, 0.2375], ["N", 1.0, 0.3333, 0.2375], ["H", 0.3333, 1.0, 0.2595], ["H", 0.1667, 0.1667, 0.2595], ["H", 0.3333, 0.5, 0.2595], ["H", 0.5, 0.8333, 0.2595], ["H", 0.6667, 0.6667, 0.2595], ["H", 0.6667, 0.1667, 0.2595], ["H", 0.8333, 0.5, 0.2595], ["H", 0.0, 0.8333, 0.2595], ["H", 1.0, 0.3333, 0.2595], ["Ga", 0.7923, 0.5681, 0.7739], ["O", 0.171, 0.9566, 0.6885], ["O", 0.5114, 0.1152, 0.9087], ["O", 0.8099, 0.1408, 0.9621], ["Ga", 0.6255, 0.7105, 0.7614], ["Ga", 0.9993, 0.824, 0.945], ["Ga", 0.8724, 0.7369, 0.88], ["O", 0.4671, 0.1254, 0.6919], ["O", 0.5553, 0.0458, 0.743], ["Ga", 0.8399, 0.4846, 0.6647], ["O", 0.9713, 0.9702, 0.6427], ["O", 0.018, 0.646, 0.6883], ["O", 0.4761, 0.4794, 0.6435], ["O", 0.326, 0.6858, 0.6469], ["O", 0.1249, 0.2979, 0.7661], ["Tm", 0.671, 0.4371, 0.8481], ["O", 0.3603, 0.4156, 0.8909], ["Ga", 0.3345, 0.2979, 0.8592], ["Ga", 0.8232, 0.9817, 0.6594], ["Ga", 0.4957, 0.8704, 0.9028], ["O", 0.4257, 0.6463, 0.8503], ["O", 0.3279, 0.0105, 0.8473], ["O", 0.9622, 0.877, 0.8504], ["O", 0.0907, 0.0652, 0.7376], ["O", 0.5159, 0.7902, 0.7476], ["O", 0.7291, 0.4372, 0.8035], ["O", 0.8867, 0.2612, 0.805], ["O", 0.1807, 0.8728, 0.9599], ["O", 0.771, 0.3308, 0.6946], ["Ga", 0.5055, 0.0979, 0.8662], ["O", 0.846, 0.6704, 0.9616], ["O", 0.5027, 0.7044, 0.9088], ["O", 0.8688, 0.6494, 0.6431], ["O", 0.7782, 0.4116, 0.7479], ["Tm", 0.8226, 0.9839, 0.9363], ["O", 0.5175, 0.0972, 0.7951], ["O", 0.2632, 0.5427, 0.8017], ["O", 0.6498, 0.5617, 0.7473], ["O", 0.9026, 0.0777, 0.6936], ["O", 0.4736, 0.2602, 0.8706], ["Ga", 0.3929, 0.0449, 0.7313], ["O", 0.8816, 0.9001, 0.9006], ["O", 0.6779, 0.2274, 0.8497], ["O", 0.1605, 0.1387, 0.8596], ["O", 0.5849, 0.6936, 0.7995], ["Ga", 0.3154, 0.3112, 0.6625], ["O", 0.4794, 0.9976, 0.6446], ["O", 0.6446, 0.4565, 0.9084], ["O", 0.1056, 0.5305, 0.9054], ["O", 0.4893, 0.9152, 0.8649], ["Ga", 0.505, 0.2824, 0.9117], ["O", 0.149, 0.3343, 0.9611], ["O", 0.3276, 0.5072, 0.7394], ["O", 0.7106, 0.9806, 0.7829], ["Ga", 0.3525, 0.9974, 0.9375], ["O", 0.2687, 0.7097, 0.7028], ["O", 0.8777, 0.5662, 0.8675], ["O", 0.9837, 0.3664, 0.8629], ["O", 0.8614, 0.1624, 0.6448], ["O", 0.684, 0.6464, 0.864], ["Ga", 0.9702, 0.0498, 0.8749], ["O", 0.4135, 0.2163, 0.7424], ["Tm", 0.7157, 0.2536, 0.7821], ["Tm", 0.033, 0.9047, 0.7681], ["O", 0.7123, 0.557, 0.691], ["Ga", 0.6774, 0.1608, 0.9389], ["Ga", 0.0177, 0.8004, 0.6653], ["Ga", 0.0481, 0.0226, 0.7], ["O", 0.6829, 0.3248, 0.9591], ["Ga", 0.1476, 0.5888, 0.6723], ["O", 0.382, 0.832, 0.8043], ["O", 0.6325, 0.994, 0.6853], ["O", 0.9028, 0.8374, 0.6896], ["Ga", 0.1473, 0.9792, 0.841], ["Tm", 0.236, 0.2902, 0.9284], ["O", 0.4455, 0.416, 0.8309], ["Ga", 0.0421, 0.5601, 0.8672], ["Tm", 0.7242, 0.0018, 0.7287], ["O", 0.8482, 0.7399, 0.7915], ["O", 0.431, 0.3924, 0.6961], ["O", 0.8184, 0.3077, 0.9155], ["Tm", 0.7892, 0.8729, 0.8166], ["O", 0.8574, 0.2123, 0.7466], ["O", 0.2346, 0.886, 0.7445], ["O", 0.0734, 0.5376, 0.7466], ["Ga", 0.555, 0.5621, 0.678], ["Ga", 0.497, 0.6589, 0.947], ["O", 0.0536, 0.4092, 0.6942], ["O", 0.3368, 0.6645, 0.9603], ["Ga", 0.1901, 0.4865, 0.7668], ["Ga", 0.8112, 0.7067, 0.7184], ["Ga", 0.6335, 0.1592, 0.6714], ["O", 0.7758, 0.8353, 0.7384], ["O", 0.5178, 0.7002, 0.6897], ["Ga", 0.347, 0.9803, 0.8082], ["O", 0.9484, 0.7036, 0.7418], ["Ga", 0.1917, 0.6543, 0.9364], ["Ga", 0.5275, 0.9311, 0.7776], ["O", 0.6569, 0.8107, 0.9614], ["O", 0.9772, 0.7268, 0.9118], ["Ga", 0.982, 0.3324, 0.9026], ["O", 0.6618, 0.0033, 0.9166], ["O", 0.1785, 0.8537, 0.6418], ["O", 0.0017, 0.4935, 0.6441], ["O", 0.4637, 0.4876, 0.9586], ["Ga", 0.9513, 0.1735, 0.7801], ["O", 0.6856, 0.3197, 0.6449], ["O", 0.1744, 0.3391, 0.6437], ["O", 0.1756, 0.7088, 0.8498], ["Ga", 0.8391, 0.2177, 0.8431], ["Ga", 0.3936, 0.6691, 0.7201], ["Ga", 0.5017, 0.8328, 0.6632], ["O", 0.6574, 0.8455, 0.6424], ["Ga", 0.354, 0.762, 0.8423], ["Ga", 0.4206, 0.5564, 0.8155], ["O", 0.3203, 0.8301, 0.9184], ["Ga", 0.1173, 0.7112, 0.7269], ["O", 0.3372, 0.168, 0.9342], ["O", 0.843, 0.0549, 0.8502], ["Tm", 0.8321, 0.5038, 0.9304], ["Ga", 0.9185, 0.3824, 0.7261], ["Tm", 0.5995, 0.3617, 0.7186], ["O", 0.5007, 0.036, 0.9619], ["Tm", 0.2597, 0.28, 0.7336], ["Ga", 0.32, 0.018, 0.663], ["O", 0.3328, 0.1717, 0.6429], ["O", 0.0307, 0.56, 0.9593], ["O", 0.0234, 0.1893, 0.9067], ["O", 0.1789, 0.9659, 0.8025], ["O", 0.1663, 0.2176, 0.6893], ["O", 0.9636, 0.0259, 0.7935], ["Ga", 0.5093, 0.5958, 0.8791], ["O", 0.9964, 0.9801, 0.9598], ["Ga", 0.0252, 0.258, 0.6721]]}, "definitions": "The barrier for holes is the channel's valence edge less the insulator's, and that for electrons is the insulator's conduction edge less the channel's. By our own rule, the glass's valence edge passes over one filled level for every 20 anions, which in oxides usually puts it 0.2 to 0.7 eV under the highest, and with nitrogen can put it further. Its conduction edge passes over up to as many empty levels that are spread over fewer than ten atoms.", "run_times": ["r²SCAN and HSE06 on the channel's crystal in our DFT code (4 atoms): 11 s on 16 vCPUs (Intel Xeon).", "melt, quench and vibrations of the glass with PET-MAD, 6 runs (115 atoms): 1,318 to 2,578 s each on 4 vCPUs (AMD EPYC, Intel Xeon).", "r²SCAN relaxation of the glass in our DFT code, 6 runs (115 atoms): 216 to 492 s each on 16 vCPUs (Intel Xeon).", "levels of the glass in our DFT code, once with HSE06 and twice with dielectric-dependent PBE0, 6 runs (115 atoms): 475 to 921 s each on 16 vCPUs (Intel Xeon).", "melt and quench of the insulator on the channel with PET-MAD, 10 runs (302 atoms): 955 to 1,987 s each on 16 vCPUs (AMD EPYC, Intel Xeon).", "r²SCAN relaxation of the stack in our DFT code, 10 runs (392 atoms): 526 to 2,134 s each on 16 vCPUs (Intel Xeon)."]}